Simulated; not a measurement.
{"formula": "ZnAlCrS4", "space_group": "Imma", "property": "magnetic ordering temperature, exchange couplings and magnons", "method": {"name": "r²SCAN fit to collinear orders' energies, with a classical Monte Carlo", "program": "The DFT code and UppASD 6.0.2", "known_error": "On insulators in our tests, it came within a quarter of the measured ordering temperature for 8 of 17, and was mostly too high."}, "notes": ["The couplings are from the energies of collinear orders, with the relaxed crystal held. 14 runs were made, in cells of up to 28 atoms. The k-meshes have 24 to 48 points.", "The magnons are from linear spin-wave theory without anisotropy.", "The Curie–Weiss temperature is much rougher than an ordering temperature, and can have the wrong sign where couplings compete.", "A coupling's neighbours are the number of such pairs that an atom of its first site has, on average.", "With the same couplings, quantum spins S would have mean-field and Curie–Weiss temperatures (S + 1)/S times as large as these classical ones.", "For Cr, Mn, Fe and Ni, r²SCAN's couplings are about 1.2 to 2.2 times too strong (judging by Alaei et al., arXiv:2504.15764). Classical spins order too low, which partly hides that in the temperature.", "The remaining notes are on the crystal's structure and ground state.", "r²SCAN can choose the wrong magnetic order, or give one to a crystal that really has none."], "caution": "Some of these results are doubtful; see the notes after them.", "values": {"neel_temperature_K": 51, "mean_field_temperature_K": 93, "curie_weiss_temperature_K": 23, "model_keeps_the_order": true, "magnon_bandwidth_meV": 32, "fastest_magnon_speed_km_per_s": 4.6, "slowest_magnon_speed_km_per_s": 1.9, "mean_spins_with_what_they_induce_μB": {"Cr": 3.0}, "chief_couplings": [{"pair": "Cr–Cr", "distance_Å": 3.54, "neighbours": 2, "spins": "parallel", "J_meV": 9.8}, {"pair": "Cr–Cr", "distance_Å": 6.13, "neighbours": 4, "spins": "opposed", "J_meV": -0.9}, {"pair": "Cr–Cr", "distance_Å": 7.08, "neighbours": 12, "spins": "67% opposed", "J_meV": {"from": -1.5, "to": -0.5}}]}, "structure": {"cell": {"a": 7.068, "b": 7.078, "c": 10.013}, "sites": [["Zn", "4e", 0, 0.25, 0.6262], ["Al", "4c", 0.25, 0.25, 0.25], ["Cr", "4a", 0, 0, 0], ["S", "8h", 0, 0.0191, 0.2406], ["S", "8i", 0.2317, 0.25, 0.0099]], "relaxed_in": "r²SCAN", "starting_structure": "a calculated one from the Materials Project"}, "ground_state": {"method": "r²SCAN", "program": "dft", "energy_above_hull_meV_per_atom": 0, "magnetic_order": "antiferromagnetic"}, "notes_on_the_results": {"notes": ["They are fitted to E = −Σ J e·e over pairs of unit vectors, so a positive J favours parallel spins. There are 6 couplings, out to 7.1 Å, which take in those of longer bonds. The fit misses the energies by 0.28 meV per spin, where those energies span 25 meV per spin. So large a misfit could hide weak couplings that matter, so the results are rough.", "All of one atom's couplings add up to: Cr +24.2 meV. In such a sum each counts as positive where it favours this order. In the model, parallel spins lie 9.1 meV per spin above this order, with the structure held.", "In the model this order is stable against every small turn, so no spiral, canting or other order lies lower.", "The remaining notes are on the crystal's structure and ground state.", "Without a U, the gap in r²SCAN of a compound with moments on an open d shell can be several times too narrow."]}, "run_times": {"this_property": ["r²SCAN single point, 5 runs (spin-polarised): from 12 s (14 atoms, 48 k-points) to 59 s (28 atoms, 24 k-points) on 4 vCPUs (AMD EPYC), summing to 2.5 min.", "r²SCAN single point, 9 runs (28 atoms, 24 k-points, spin-polarised): 7 to 15 s each on 16 vCPUs (AMD EPYC), summing to 97 s.", "UppASD, classical Heisenberg Monte Carlo temperature scan with the model's ground state and spin waves (4 spins and 36 couplings per cell, supercells of some thousands of spins): 26 s on 16 vCPUs (AMD EPYC).", "Together these used 43 vCPU-minutes."]}}